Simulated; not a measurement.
{"reaction": "MgCl(OEt) → MgCl + OEt", "what": "Loss of OEt from chloro(ethoxo)magnesium as a radical, in the gas", "ligands": {"OEt": "ethoxo"}, "about": "Each species is calculated as one uncharged molecule in vacuum, in its lowest form found, whatever its form in a real solid, liquid or vapour. Molecules are chosen to fill series, and some have never been made.", "series": ["Loss of OEt from MCl(OEt) as a radical, in the gas", "Loss of X from MgClX as a radical, in the gas", "Loss of OEt from Mg(OEt)Z as a radical, in the gas"], "method": {"program": "The DFT code, in Gaussian basis sets, with all electrons and scalar relativity (X2C).", "structures": "Shapes, conformers and spins were searched with the learned potential OrbMol-v2. The lowest few of each spin were then relaxed in PBE0-D3(BJ), which also gave the harmonic vibrations. That used x2c-TZVPPall on C and H, and the energies' basis on other atoms.", "energies": "Single points on those structures, each with a search for lower electronic states, in x2c-TZVPPall (quadruple zeta from K on) with added diffuse functions, and with no counterpoise correction. Open shells are unrestricted, and so is a singlet where that lowers it. Each species has the spin that is lowest in ωB97M-V, which is the main method. ωB97M(2) is a double hybrid.", "CCSD(T)": "On restricted Hartree–Fock orbitals, in x2c-TZVPPall, plus MP2's change on going to x2c-QZVPPall with added diffuse functions. Hf to Hg instead have cc-pwCVTZ-PP and cc-pwCVQZ-PP, with core potentials. The valence is correlated, with any shells just under it, and the rest is frozen. It isn't extrapolated to a complete basis.", "thermal_terms": "An ideal gas at 1 bar, of rigid rotors with PBE0-D3(BJ)'s unscaled harmonic vibrations. The entropy of modes under about 100 cm⁻¹ is damped by Grimme's formula. Only one conformer counts, so entropies and free energies of floppy molecules are rough. All the methods share these terms, and the spin–orbit shift.", "charges_and_bond_orders": "Intrinsic charges and spin populations come from the DFT code's own form of intrinsic atomic orbitals, and bond orders are Wiberg–Mayer indices in similar orbitals.", "spin_orbit_coupling": "Only degenerate radicals' first-order lowering is counted, from their PBE0 orbitals, or for a free atom from the DFT code's built-in PBE atom."}, "check_against_measurements": "This reaction counts as unchecked, as the check had too few cases like it. On 36 measured main-group bond enthalpies (nearly all to H, halogens or alkyls, and none of them to Ga or In), ωB97M-V is off by a mean of 10 kJ/mol (3.1%), and passes the marks that were set beforehand.", "check_of_the_search": "Of 139 random reactions that were searched again, with 2.5 times the effort and other random starts, 0 of 263 species and 2 of 32 saddles came out over 4 kJ/mol lower. The largest fall in a barrier was 41 kJ/mol (13%). The reaction enthalpies moved by a mean of 0.1 kJ/mol (0.04%). That leaves out 1 whose repeat hadn't ended.", "products_less_reactants": {"enthalpy_at_298_K_kJ_per_mol": {"ωB97M-V": 390.8, "PBE0-D3(BJ)": 361.8, "r²SCAN-D4": 363.6, "ωB97M(2)": 380.0, "CCSD(T)": 400.9}, "agreement": "The 5 values agree on its sign. They span 39 kJ/mol, or 10% of ωB97M-V's.", "its_parts_kJ_per_mol": {"ωB97M-V electronic energy": 403.8, "spin–orbit shift": 0.0, "PBE0-D3(BJ) zero-point energy": -15.0, "heating to 298 K": 2.0}, "PBE0-D3(BJ)_entropy_at_298_K_J_per_mol_K": 158, "ωB97M-V_Gibbs_energy_at_1_bar_kJ_per_mol": {"298 K": 344, "500 K": 310, "700 K": 275}, "D3(BJ)_dispersion's_part_of_PBE0's_value_kJ_per_mol": 3.8}, "the_broken_bond_in_PBE0-D3(BJ)": {"ligand": "OEt", "distances_Å": {"Mg–O": 1.751}, "bond_order": 0.31, "relaxed_force_constant_N_per_m": 367, "ligand's_intrinsic_charge_e": -0.88, "ligand's_Bader_charge_e": -0.88, "electronic_energy_to_part_the_unrelaxed_fragments_kJ_per_mol": 379, "their_relaxation_afterwards_kJ_per_mol": {"the rest": -1, "the ligand": -5}}, "ceilings_on_the_rate": {"method": "A rough ceiling, as no path was searched: the equilibrium constant, times the rate at which the two products would rejoin if every collision of hard spheres 5 Å across did so, and at most kT/h. A barrier to rejoining, a change of spin or the need to line up makes the real rate lower, perhaps by powers of ten. It's the forward rate alone, in the high-pressure limit, so a small molecule at a reactor's pressure can be far slower, and a surface far faster. The rates aren't checked against measurements, and an error of 10 kJ/mol changes one 8-fold at 300 °C. The methods share their entropies, whose error can be tenfold too, and isn't in the spread.", "200 °C": {"log10_of_the_rate_per_s": {"ωB97M-V": -24.8, "PBE0-D3(BJ)": -21.6, "r²SCAN-D4": -21.8, "ωB97M(2)": -23.6, "CCSD(T)": -25.9}, "spread_across_methods_in_powers_of_ten": 4.3, "in_ωB97M-V": {"set_by": "the products' parting", "ΔH_kJ_per_mol": 390, "log10_of_the_prefactor_of_exp(−ΔH/RT)_per_s": 18.3}}, "300 °C": {"log10_of_the_rate_per_s": {"ωB97M-V": -17.2, "PBE0-D3(BJ)": -14.6, "r²SCAN-D4": -14.8, "ωB97M(2)": -16.3, "CCSD(T)": -18.2}, "spread_across_methods_in_powers_of_ten": 3.6, "in_ωB97M-V": {"set_by": "the products' parting", "ΔH_kJ_per_mol": 390, "log10_of_the_prefactor_of_exp(−ΔH/RT)_per_s": 18.3}}, "400 °C": {"log10_of_the_rate_per_s": {"ωB97M-V": -11.9, "PBE0-D3(BJ)": -9.7, "r²SCAN-D4": -9.8, "ωB97M(2)": -11.1, "CCSD(T)": -12.7}, "spread_across_methods_in_powers_of_ten": 3.0, "in_ωB97M-V": {"set_by": "the products' parting", "ΔH_kJ_per_mol": 389, "log10_of_the_prefactor_of_exp(−ΔH/RT)_per_s": 18.3}}}, "species": [{"species": "MgCl(OEt)", "name": "chloro(ethoxo)magnesium", "formula": "C2H5ClMgO", "spin": "singlet", "starts_relaxed": {"by the learned potential": 32, "by DFT, until clearly higher": 1}, "in_PBE0-D3(BJ)": {"bonds_to_the_centre": [{"ligand": "Cl", "count": 1, "distances_Å": {"Mg–Cl": 2.176}, "bond_order": 0.39, "relaxed_force_constant_N_per_m": 204, "ligand's_intrinsic_charge_e": -0.8}, {"ligand": "OEt", "count": 1, "distances_Å": {"Mg–O": 1.751}, "bond_order": 0.31, "relaxed_force_constant_N_per_m": 367, "ligand's_intrinsic_charge_e": -0.88}], "angles_degrees": {"Cl–Mg–O": [179]}, "centre's_charge_e": {"intrinsic": 1.68, "Bader": 1.73}, "dipole_moment_D": 1.69, "highest_filled_level_eV": -7.37, "orbital_gap_eV": 5.95, "zero_point_energy_kJ_per_mol": 186.8, "entropy_at_298_K_J_per_mol_K": 354, "strongest_harmonic_infrared_bands_[cm⁻¹,km/mol]": [[137, 72], [693, 82], [1276, 421], [2975, 105], [3117, 78]], "atoms_Å": "Mg 0.000 0.000 0.000; Cl 0.200 -0.002 -2.167; C 1.067 -0.613 3.695; C -0.212 -0.037 3.121; O -0.190 0.011 1.741; H 1.226 -1.631 3.333; H 1.927 -0.007 3.399; H 1.029 -0.640 4.787; H -1.063 -0.642 3.464; H -0.366 0.972 3.530"}}, {"species": "MgCl", "name": "magnesium monochloride", "formula": "ClMg", "spin": "doublet", "⟨S²⟩_in_ωB97M-V": 0.751, "starts_relaxed": {"by the learned potential": 8, "by DFT, until clearly higher": 1}, "in_PBE0-D3(BJ)": {"bonds_to_the_centre": [{"ligand": "Cl", "count": 1, "distances_Å": {"Mg–Cl": 2.211}, "bond_order": 0.33, "relaxed_force_constant_N_per_m": 173, "ligand's_intrinsic_charge_e": -0.87}], "centre's_charge_e": {"intrinsic": 0.87, "Bader": 0.87}, "centre's_intrinsic_spin_population": 0.88, "dipole_moment_D": 3.41, "highest_filled_level_eV": -5.79, "orbital_gap_eV": 2.95, "zero_point_energy_kJ_per_mol": 2.7, "entropy_at_298_K_J_per_mol_K": 234, "strongest_harmonic_infrared_bands_[cm⁻¹,km/mol]": [[452, 73]], "atoms_Å": "Mg 0.000 0.000 0.000; Cl 0.024 0.766 2.074"}}, {"species": "OEt", "name": "ethoxyl radical", "formula": "C2H5O", "smiles": "CC[O]", "spin": "doublet", "⟨S²⟩_in_ωB97M-V": 0.754}], "run_times": ["search over shapes, conformers and spins, with the learned potential OrbMol-v2, 3 runs (2 to 10 atoms): 18 to 49 s each on 4 vCPUs (AMD EPYC).", "PBE0-D3(BJ) relaxations and vibrations, in the DFT code, 3 runs (2 to 10 atoms): 16 to 65 s each on 4 vCPUs (AMD EPYC).", "single points in four functionals, with PBE0's charges and bond orders, in the DFT code, 3 runs (2 to 10 atoms): 14 to 64 s each on 4 vCPUs (AMD EPYC).", "CCSD(T) in a triple-zeta basis, and MP2 in a quadruple-zeta one, in the DFT code, 2 runs (8 to 10 atoms): 27 to 51 s each on 8 vCPUs (AMD EPYC).", "CCSD(T) in a triple-zeta basis, and MP2 in a quadruple-zeta one, in the DFT code (2 atoms): 9 s on 4 vCPUs (AMD EPYC).", "PBE0-D3(BJ) single points of the two unrelaxed fragments, in the DFT code (8 atoms): 8 s on 4 vCPUs (AMD EPYC)."]}